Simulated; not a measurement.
{"series": "On α-AlF₃(11-20), one Al atom takes one hfac after another", "what_changes": "their number", "about": "These values are gathered from the members' own records, and the series may have further members that aren't given here. A pair of members is compared in the methods that have both. The methods disagree on it if two put it in opposite orders, each by more than any stated margin, and it's otherwise too close to tell if one is within that margin. Signs are counted likewise. A percentage is null where the mean size is within the margin. Agreement between methods doesn't show that they're right.", "quantities": [{"quantity": "the energy to take up the last ligand from its acid, in eV", "methods_and_checks": ["A model of a step in thermal atomic layer etching. Materials and reagents are varied systematically, so this pair needn't be a known or workable etch. Each value is the energy of its equation's right side less the left, so a large positive one is a very unfavourable step. What isn't in square brackets is a gas. Each gas is the one written molecule, though some would condense or form dimers, as those of Al and Ga do strongly. Plane-wave PAW DFT, with no zero-point terms. Learned potentials proposed the structures, r²SCAN+rVV10 converged them, and any other method is a single point on those. RPBE has no dispersion term, so can put a state that dispersion binds, as it does a large adsorbed molecule, far too high. This sort missed our check against the temperatures at which chlorosilanes and TiCl₄ begin to etch fluoride powders, which tests only an order. Over 17 cases, the energy of an atom's whole removal from one flat face in r²SCAN+rVV10 put 28 of 38 like pairs (74%) in the measured order, where the mark was 75% and chance gives 50%. Those cases rest on seven slabs, and no other ligand or sort of surface was tested. With two or more ligands on the atom, one search alone can miss a far lower form. "], "members": [{"member": "1", "note": "[surface] + Hhfac → [Al with 1 hfac] + HF. hfac is hexafluoroacetylacetonate.", "r²SCAN+rVV10": -1.33, "HSE06-D3(BJ)": -1.12, "rev-vdW-DF2": -1.0, "RPBE": -0.04, "ωB97M-V": -1.32}, {"member": "2", "note": "[Al with 1 hfac] + Hhfac → [Al with 2 hfac] + HF. hfac is hexafluoroacetylacetonate. By a learned potential, the surface with 2 hfac on its Al atom and 2 F fewer is metastable by about 0.7 eV.", "r²SCAN+rVV10": -0.58, "HSE06-D3(BJ)": -0.39, "rev-vdW-DF2": -0.31, "RPBE": 1.01, "ωB97M-V": -0.6}, {"member": "3", "note": "[Al with 2 hfac] + Hhfac → [Al with 3 hfac] + HF. hfac is hexafluoroacetylacetonate. By a learned potential, the surface with 3 hfac on its Al atom and 3 F fewer is metastable by about 2.4 eV.", "r²SCAN+rVV10": 1.01, "HSE06-D3(BJ)": 1.59, "rev-vdW-DF2": 1.36, "RPBE": 3.22, "ωB97M-V": 0.97}], "agreement": {"margin": 0.03, "all methods but RPBE": {"on_each_member's_sign": {"agree": 3, "disagree": 0}, "on_each_pair's_order": {"agree": 3, "disagree": 0}}, "all methods": {"on_each_member's_sign": {"agree": 2, "disagree": 1}, "on_each_pair's_order": {"agree": 3, "disagree": 0}}, "HSE06-D3(BJ) against r²SCAN+rVV10": {"on_each_member's_sign": {"agree": 3, "disagree": 0}, "on_each_pair's_order": {"agree": 3, "disagree": 0}, "mean_difference": 0.327, "mean_absolute_difference_as_percent_of_the_mean_size": 33.6, "mean_absolute_difference_in_changes_between_members_as_percent_of_their_mean_size": 16.7}, "rev-vdW-DF2 against r²SCAN+rVV10": {"on_each_member's_sign": {"agree": 3, "disagree": 0}, "on_each_pair's_order": {"agree": 3, "disagree": 0}, "mean_difference": 0.317, "mean_absolute_difference_as_percent_of_the_mean_size": 32.5, "mean_absolute_difference_in_changes_between_members_as_percent_of_their_mean_size": 3.4}, "ωB97M-V against r²SCAN+rVV10": {"on_each_member's_sign": {"agree": 3, "disagree": 0}, "on_each_pair's_order": {"agree": 3, "disagree": 0}, "mean_difference": -0.0167, "mean_absolute_difference_as_percent_of_the_mean_size": 2.4, "mean_absolute_difference_in_changes_between_members_as_percent_of_their_mean_size": 2.1}, "RPBE against r²SCAN+rVV10": {"on_each_member's_sign": {"agree": 2, "disagree": 1}, "on_each_pair's_order": {"agree": 3, "disagree": 0}, "mean_difference": 1.7, "mean_absolute_difference_as_percent_of_the_mean_size": 174.3, "mean_absolute_difference_in_changes_between_members_as_percent_of_their_mean_size": 39.3}}}, {"quantity": "the energy for the atom to leave with its ligands, in eV", "methods_and_checks": ["A model of a step in thermal atomic layer etching. Materials and reagents are varied systematically, so this pair needn't be a known or workable etch. Each value is the energy of its equation's right side less the left, so a large positive one is a very unfavourable step. What isn't in square brackets is a gas. Each gas is the one written molecule, though some would condense or form dimers, as those of Al and Ga do strongly. Plane-wave PAW DFT, with no zero-point terms. Learned potentials proposed the structures, r²SCAN+rVV10 converged them, and any other method is a single point on those. RPBE has no dispersion term, so can put a state that dispersion binds, as it does a large adsorbed molecule, far too high. This sort missed our check against the temperatures at which chlorosilanes and TiCl₄ begin to etch fluoride powders, which tests only an order. Over 17 cases, the energy of an atom's whole removal from one flat face in r²SCAN+rVV10 put 28 of 38 like pairs (74%) in the measured order, where the mark was 75% and chance gives 50%. Those cases rest on seven slabs, and no other ligand or sort of surface was tested. With two or more ligands on the atom, one search alone can miss a far lower form. "], "members": [{"member": "1", "note": "[Al with 1 hfac] → [vacancy] + AlF₂(hfac). In r²SCAN+rVV10 the vacancy can heal by 0.9 eV.", "r²SCAN+rVV10": 4.66, "HSE06-D3(BJ)": 4.1, "rev-vdW-DF2": 3.72, "RPBE": 1.62, "ωB97M-V": 4.44}, {"member": "2", "note": "[Al with 2 hfac] → [vacancy] + AlF(hfac)₂. By a learned potential, the surface with 2 hfac on its Al atom and 2 F fewer is metastable by about 0.7 eV. In r²SCAN+rVV10 the vacancy can heal by 0.9 eV.", "r²SCAN+rVV10": 5.11, "HSE06-D3(BJ)": 4.38, "rev-vdW-DF2": 4.0, "RPBE": 0.81, "ωB97M-V": 4.9}, {"member": "3", "note": "[Al with 3 hfac] → [vacancy] + Al(hfac)₃. By a learned potential, the surface with 3 hfac on its Al atom and 3 F fewer is metastable by about 2.4 eV. In r²SCAN+rVV10 the vacancy can heal by 0.9 eV.", "r²SCAN+rVV10": 3.62, "HSE06-D3(BJ)": 2.36, "rev-vdW-DF2": 2.25, "RPBE": -2.41, "ωB97M-V": 3.42}], "agreement": {"margin": 0.03, "all methods but RPBE": {"on_each_member's_sign": {"agree": 3, "disagree": 0}, "on_each_pair's_order": {"agree": 3, "disagree": 0}}, "all methods": {"on_each_member's_sign": {"agree": 2, "disagree": 1}, "on_each_pair's_order": {"agree": 2, "disagree": 1}}, "HSE06-D3(BJ) against r²SCAN+rVV10": {"on_each_member's_sign": {"agree": 3, "disagree": 0}, "on_each_pair's_order": {"agree": 3, "disagree": 0}, "mean_difference": -0.85, "mean_absolute_difference_as_percent_of_the_mean_size": 19.0, "mean_absolute_difference_in_changes_between_members_as_percent_of_their_mean_size": 47.0}, "rev-vdW-DF2 against r²SCAN+rVV10": {"on_each_member's_sign": {"agree": 3, "disagree": 0}, "on_each_pair's_order": {"agree": 3, "disagree": 0}, "mean_difference": -1.14, "mean_absolute_difference_as_percent_of_the_mean_size": 25.5, "mean_absolute_difference_in_changes_between_members_as_percent_of_their_mean_size": 28.9}, "ωB97M-V against r²SCAN+rVV10": {"on_each_member's_sign": {"agree": 3, "disagree": 0}, "on_each_pair's_order": {"agree": 3, "disagree": 0}, "mean_difference": -0.21, "mean_absolute_difference_as_percent_of_the_mean_size": 4.7, "mean_absolute_difference_in_changes_between_members_as_percent_of_their_mean_size": 1.3}, "RPBE against r²SCAN+rVV10": {"on_each_member's_sign": {"agree": 2, "disagree": 1}, "on_each_pair's_order": {"agree": 2, "disagree": 1}, "mean_difference": -4.46, "mean_absolute_difference_as_percent_of_the_mean_size": 99.9, "mean_absolute_difference_in_changes_between_members_as_percent_of_their_mean_size": 200.7}}}, {"quantity": "the energy of the whole removal from this site, in eV", "methods_and_checks": ["A model of a step in thermal atomic layer etching. Materials and reagents are varied systematically, so this pair needn't be a known or workable etch. Each value is the energy of its equation's right side less the left, so a large positive one is a very unfavourable step. What isn't in square brackets is a gas. Each gas is the one written molecule, though some would condense or form dimers, as those of Al and Ga do strongly. Plane-wave PAW DFT, with no zero-point terms. Learned potentials proposed the structures, r²SCAN+rVV10 converged them, and any other method is a single point on those. RPBE has no dispersion term, so can put a state that dispersion binds, as it does a large adsorbed molecule, far too high. This sort missed our check against the temperatures at which chlorosilanes and TiCl₄ begin to etch fluoride powders, which tests only an order. Over 17 cases, the energy of an atom's whole removal from one flat face in r²SCAN+rVV10 put 28 of 38 like pairs (74%) in the measured order, where the mark was 75% and chance gives 50%. Those cases rest on seven slabs, and no other ligand or sort of surface was tested. With two or more ligands on the atom, one search alone can miss a far lower form. "], "members": [{"member": "1", "note": "[surface] + Hhfac → [vacancy] + AlF₂(hfac) + HF. In r²SCAN+rVV10 the vacancy can heal by 0.9 eV.", "r²SCAN+rVV10": 3.33, "HSE06-D3(BJ)": 2.97, "rev-vdW-DF2": 2.72, "RPBE": 1.58, "ωB97M-V": 3.12}, {"member": "2", "note": "[surface] + 2 Hhfac → [vacancy] + AlF(hfac)₂ + 2 HF. In r²SCAN+rVV10 the vacancy can heal by 0.9 eV.", "r²SCAN+rVV10": 3.21, "HSE06-D3(BJ)": 2.87, "rev-vdW-DF2": 2.69, "RPBE": 1.77, "ωB97M-V": 2.98}, {"member": "3", "note": "[surface] + 3 Hhfac → [vacancy] + Al(hfac)₃ + 3 HF. In r²SCAN+rVV10 the vacancy can heal by 0.9 eV.", "r²SCAN+rVV10": 2.73, "HSE06-D3(BJ)": 2.44, "rev-vdW-DF2": 2.3, "RPBE": 1.78, "ωB97M-V": 2.47}], "agreement": {"margin": 0.03, "all methods but RPBE": {"on_each_member's_sign": {"agree": 3, "disagree": 0}, "on_each_pair's_order": {"agree": 2, "disagree": 0, "too_close_to_tell": 1}}, "all methods": {"on_each_member's_sign": {"agree": 3, "disagree": 0}, "on_each_pair's_order": {"agree": 0, "disagree": 2, "too_close_to_tell": 1}}, "HSE06-D3(BJ) against r²SCAN+rVV10": {"on_each_member's_sign": {"agree": 3, "disagree": 0}, "on_each_pair's_order": {"agree": 3, "disagree": 0}, "mean_difference": -0.33, "mean_absolute_difference_as_percent_of_the_mean_size": 10.7, "mean_absolute_difference_in_changes_between_members_as_percent_of_their_mean_size": 11.7}, "rev-vdW-DF2 against r²SCAN+rVV10": {"on_each_member's_sign": {"agree": 3, "disagree": 0}, "on_each_pair's_order": {"agree": 2, "disagree": 0, "too_close_to_tell": 1}, "mean_difference": -0.52, "mean_absolute_difference_as_percent_of_the_mean_size": 16.8, "mean_absolute_difference_in_changes_between_members_as_percent_of_their_mean_size": 30.0}, "ωB97M-V against r²SCAN+rVV10": {"on_each_member's_sign": {"agree": 3, "disagree": 0}, "on_each_pair's_order": {"agree": 3, "disagree": 0}, "mean_difference": -0.233, "mean_absolute_difference_as_percent_of_the_mean_size": 7.6, "mean_absolute_difference_in_changes_between_members_as_percent_of_their_mean_size": 8.3}, "RPBE against r²SCAN+rVV10": {"on_each_member's_sign": {"agree": 3, "disagree": 0}, "on_each_pair's_order": {"agree": 0, "disagree": 2, "too_close_to_tell": 1}, "mean_difference": -1.38, "mean_absolute_difference_as_percent_of_the_mean_size": 44.7, "mean_absolute_difference_in_changes_between_members_as_percent_of_their_mean_size": 133.3}}}, {"quantity": "the energy of the whole removal from the bulk crystal, in eV", "methods_and_checks": ["A model of a step in thermal atomic layer etching. Materials and reagents are varied systematically, so this pair needn't be a known or workable etch. Each value is the energy of its equation's right side less the left, so a large positive one is a very unfavourable step. What isn't in square brackets is a gas. Each gas is the one written molecule, though some would condense or form dimers, as those of Al and Ga do strongly. Plane-wave PAW DFT, with no zero-point terms. Learned potentials proposed the structures, r²SCAN+rVV10 converged them, and any other method is a single point on those. RPBE has no dispersion term, so can put a state that dispersion binds, as it does a large adsorbed molecule, far too high. This sort missed our check against the temperatures at which chlorosilanes and TiCl₄ begin to etch fluoride powders, which tests only an order. Over 17 cases, the energy of an atom's whole removal from one flat face in r²SCAN+rVV10 put 28 of 38 like pairs (74%) in the measured order, where the mark was 75% and chance gives 50%. Those cases rest on seven slabs, and no other ligand or sort of surface was tested. With two or more ligands on the atom, one search alone can miss a far lower form. "], "members": [{"member": "1", "note": "[Al's share of the crystal] + Hhfac → AlF₂(hfac) + HF.", "r²SCAN+rVV10": 2.48, "HSE06-D3(BJ)": 2.2, "rev-vdW-DF2": 2.03, "RPBE": 1.16, "ωB97M-V": 2.32}, {"member": "2", "note": "[Al's share of the crystal] + 2 Hhfac → AlF(hfac)₂ + 2 HF.", "r²SCAN+rVV10": 2.36, "HSE06-D3(BJ)": 2.1, "rev-vdW-DF2": 2.0, "RPBE": 1.35, "ωB97M-V": 2.17}, {"member": "3", "note": "[Al's share of the crystal] + 3 Hhfac → Al(hfac)₃ + 3 HF.", "r²SCAN+rVV10": 1.88, "HSE06-D3(BJ)": 1.67, "rev-vdW-DF2": 1.61, "RPBE": 1.35, "ωB97M-V": 1.67}], "agreement": {"margin": 0.03, "all methods but RPBE": {"on_each_member's_sign": {"agree": 3, "disagree": 0}, "on_each_pair's_order": {"agree": 2, "disagree": 0, "too_close_to_tell": 1}}, "all methods": {"on_each_member's_sign": {"agree": 3, "disagree": 0}, "on_each_pair's_order": {"agree": 0, "disagree": 2, "too_close_to_tell": 1}}, "HSE06-D3(BJ) against r²SCAN+rVV10": {"on_each_member's_sign": {"agree": 3, "disagree": 0}, "on_each_pair's_order": {"agree": 3, "disagree": 0}, "mean_difference": -0.25, "mean_absolute_difference_as_percent_of_the_mean_size": 11.2, "mean_absolute_difference_in_changes_between_members_as_percent_of_their_mean_size": 11.7}, "rev-vdW-DF2 against r²SCAN+rVV10": {"on_each_member's_sign": {"agree": 3, "disagree": 0}, "on_each_pair's_order": {"agree": 2, "disagree": 0, "too_close_to_tell": 1}, "mean_difference": -0.36, "mean_absolute_difference_as_percent_of_the_mean_size": 16.1, "mean_absolute_difference_in_changes_between_members_as_percent_of_their_mean_size": 30.0}, "ωB97M-V against r²SCAN+rVV10": {"on_each_member's_sign": {"agree": 3, "disagree": 0}, "on_each_pair's_order": {"agree": 3, "disagree": 0}, "mean_difference": -0.187, "mean_absolute_difference_as_percent_of_the_mean_size": 8.3, "mean_absolute_difference_in_changes_between_members_as_percent_of_their_mean_size": 8.3}, "RPBE against r²SCAN+rVV10": {"on_each_member's_sign": {"agree": 3, "disagree": 0}, "on_each_pair's_order": {"agree": 0, "disagree": 2, "too_close_to_tell": 1}, "mean_difference": -0.953, "mean_absolute_difference_as_percent_of_the_mean_size": 42.6, "mean_absolute_difference_in_changes_between_members_as_percent_of_their_mean_size": 131.7}}}]}